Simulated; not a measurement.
{"formula": "In2O(PO4)", "space_group": "P-1", "property": "relaxed structure and formation energy", "method": {"name": "r²SCAN", "program": "dft", "known_error": "On oxides and halides in our tests, it missed measured formation enthalpies by 0.07 eV per atom and volumes by 1% on average. Its competing phases and elements may have used one too. Put on one zero, their energies agreed within 0.13 meV per atom in nine of ten, but about one magnetic run in fifty ended in another state."}, "notes": ["A learned potential took the relaxation's first steps, and DFT finished it. No distortion of lower symmetry was looked for, except any that an order of spins or orbitals brings, so the crystal may be unstable against one.", "The hull is built from a list of measured and predicted phases of these elements, in the same method. Most of those were relaxed by a learned potential and then loosely by DFT, which in a few left the potential's cell as it was.", "A label such as In1 counts that element's sites, in the structure's order.", "Our list of phases has no other structure of this formula, so none was compared.", "The gap in r²SCAN is typically 20 to 30% too narrow, by our tests."], "values": {"formation_energy_eV_per_atom": -2.097, "energy_above_hull_meV_per_atom": 0, "cohesive_energy_eV_per_atom": 4.9, "band_gap_eV": 2.74, "gap_is_direct": false, "least_direct_gap_eV": 2.97, "density_g_per_cm3": 5.64, "volume_Å3_per_atom": 12.54, "magnetic_order": "none", "dimensions_of_bonding": 3, "is_polar": false, "nearest_neighbours_Å": {"P–O": 1.53, "In–O": 2.12}, "neighbours": {"In1": "5 O at 2.18 to 2.49 Å and 1 In at 2.91 Å", "In2": "6 O at 2.12 to 2.20 Å [InO₆ octahedron, angles 80 to 103°]", "P": "4 O (1 at 1.53, 1 at 1.54 and 2 at 1.55 Å)", "O1": "1 P at 1.54 Å and 2 In at 2.20 and 2.49 Å", "O2 and O5": "1 P at 1.55 Å and 2 In at 2.15 to 2.41 Å", "O3": "4 In (1 at 2.12, 2 at 2.18 and 1 at 2.26 Å)", "O4": "1 P at 1.53 Å and 1 In at 2.12 Å (P–O–In 131°)"}, "lowest_mixture_of_other_formulas": [{"formula": "In3(PO4)2", "space_group": "I-43d", "share_of_atoms": 0.542, "formation_energy_eV_per_atom": -2.091, "structure_is_from": "the Materials Project"}, {"formula": "InPO4", "space_group": "Cmcm", "share_of_atoms": 0.25, "formation_energy_eV_per_atom": -2.253, "structure_is_from": "the Materials Project"}, {"formula": "In2O3", "space_group": "Ia-3", "share_of_atoms": 0.208, "formation_energy_eV_per_atom": -1.851, "structure_is_from": "the Materials Project"}], "energy_above_that_mixture_meV_per_atom": -16}, "measured": ["Measured at an unlisted temperature: a = 5.220 Å, b = 6.322 Å, c = 6.789 Å, α = 107.72°, β = 109.21° and γ = 95.76° (Thauern and Glaum, Zeitschrift für anorganische und allgemeine Chemie 630, 2463, 2004; COD 1535394). The relaxed volume is 2.1% larger. In the measured cell, the relaxed fractional coordinates put every atom within 0.02 Å of its measured place.", "Measured: volume 12.28 Å³/atom (diffraction)."], "structure": {"cell": {"a": 5.259, "b": 6.368, "c": 6.832, "alpha": 107.64, "beta": 109.26, "gamma": 95.76}, "sites": [["In", "2i", 0.0693, 0.2878, 0.0127], ["In", "2i", 0.3332, 0.8689, 0.7297], ["P", "2i", 0.334, 0.3195, 0.6042], ["O", "2i", 0.1014, 0.3064, 0.3896], ["O", "2i", 0.2085, 0.1752, 0.7112], ["O", "2i", 0.2559, 0.9865, 0.0359], ["O", "2i", 0.4216, 0.7674, 0.4375], ["O", "2i", 0.4434, 0.5639, 0.7749]], "relaxed_in": "r²SCAN", "before_relaxation": {"source": "a measured one from the Crystallography Open Database", "space_group": "P-1", "cell": {"a": 5.22, "b": 6.322, "c": 6.789, "alpha": 107.72, "beta": 109.21, "gamma": 95.76}, "sites": [["In", "2i", 0.0663, 0.2885, 0.0107], ["In", "2i", 0.3335, 0.8688, 0.7293], ["P", "2i", 0.3339, 0.3199, 0.6049], ["O", "2i", 0.1006, 0.3064, 0.3894], ["O", "2i", 0.208, 0.1741, 0.7114], ["O", "2i", 0.2559, 0.9852, 0.0357], ["O", "2i", 0.4201, 0.7669, 0.4366], ["O", "2i", 0.4442, 0.5645, 0.7767]]}}, "notes_on_the_results": {"notes": ["Through its 5 O, In1 shares edges with 4 In, and corners with 1 In (In–O–In 134°) and 3 P. Through its 6 O, In2 shares edges with 4 In, and corners with 1 In (In–O–In 134°) and 4 P. Through its 4 O, P shares corners with 7 In.", "The formation energy is relative to tetragonal In, black P (measured enthalpies usually start from red P or else from white P, which lies higher) and O₂ molecules.", "The relaxed crystal is itself among the listed phases, one from the Materials Project, and the Materials Project or the COD lists a sample in its space group.", "No moments survive from a start with parallel spins.", "The band gap is indirect, from a point near k = (0.46, 0.37, −0.33) to the zone-boundary point k = (0, 0.5, 0). The least direct gap lies at the zone-boundary point k = (0, 0.5, 0). Here k is in the reciprocal axes of the conventional cell."]}, "run_times": {"relaxation_and_ground_state": ["r²SCAN single point, 2 runs (16 atoms): 8 s (48 k-points, spin-polarised) and 10 s (210 k-points) on 16 vCPUs (AMD EPYC).", "r²SCAN relaxation (16 atoms, 48 k-points, 7 steps): 8 s on 16 vCPUs (AMD EPYC).", "r²SCAN single point with band energies (16 atoms, 48 k-points, bands at 150 k-points): 10 s on 16 vCPUs (AMD EPYC).", "r²SCAN single point with band energies (16 atoms, 48 k-points, bands at 30 k-points): 11 s on 4 vCPUs (AMD EPYC).", "Together these used 10 vCPU-minutes."]}}